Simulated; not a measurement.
{"formula": "MgNi3C", "space_group": "Pm-3m", "property": "relaxed structure and ground state", "method": {"name": "LDA", "program": "dft", "in_general": "The crystal is relaxed with density functional theory in a plane-wave PAW code, using LDA, the local density approximation, with spin. DFT starts from a learned potential's guess (PET-MAD or PET-OMat) where that lies near the starting structure, and from the starting structure too where the guess goes far. A few collinear magnetic orders are tried wherever a moment survives, and the relaxation keeps the starting symmetry unless such an order lowers it. All this is at 0 K, for perfectly ordered crystals, without zero-point energy, spin–orbit coupling, a Hubbard U or long-range dispersion forces.", "caveats": ["Its PAW files were made for PBE, and in tests two programs' LDA formation energies typically differed by 0.01 eV per atom, and by 0.02 in oxides."]}, "structure": {"cell": {"a": 3.732}, "sites": [["Mg", "1a", 0, 0, 0], ["Ni", "3c", 0, 0.5, 0.5], ["C", "1b", 0.5, 0.5, 0.5]], "relaxed_in": "LDA", "starting_structure": "a calculated one from the Materials Project", "before_relaxation": {"space_group": "Pm-3m", "cell": {"a": 3.784}, "sites": [["Mg", "1a", 0, 0, 0], ["Ni", "3c", 0, 0.5, 0.5], ["C", "1b", 0.5, 0.5, 0.5]]}}, "values": {"volume_Å3_per_atom": 10.4, "density_g_per_cm3": 6.78, "formation_energy_eV_per_atom": -0.193, "band_gap_eV": 0.0, "magnetic_order": "none"}, "notes_on_the_results": {"notes": ["Relaxed MgNi₃C: space group Pm-3m, 5 atoms in the primitive cell, 10.40 Å³ per atom, 6.78 g/cm³", "Neighbours: Mg has 12 Ni at 2.64 Å [cuboctahedron]. Ni has 2 C at 1.87 Å (180° apart), 4 Mg at 2.64 Å and 8 Ni at 2.64 Å. C has 6 Ni at 1.87 Å [CNi₆ octahedron]. The shortest Mg–Mg distance is 3.73 Å.", "Formation energy: −0.193 eV per atom, from hcp Mg (space group P6_3/mmc), ferromagnetic fcc Ni (space group Fm-3m) and graphite (space group P6_3/mmc).", "Magnetism: no moments. No lower state came from starting with parallel or opposed spins.", "Band gap (LDA): none, so it is a metal. The density of states at the Fermi level, averaged over about 0.1 eV, is 1.05 per eV per atom."]}, "run_times": {"this_calculation": ["LDA single point, 12 runs: from 3 s (5 atoms, 256 k-points, spin-polarised) to 14 s (10 atoms, 432 k-points, spin-polarised, light settings) on 4 vCPUs, summing to 80 s.", "LDA relaxation (5 atoms, 686 k-points, 5 steps): 5 s on 4 vCPUs (AMD EPYC).", "LDA single point with band energies (5 atoms, 864 k-points, bands at 146 k-points): 5 s on 4 vCPUs (AMD EPYC).", "Together these used 6.0 vCPU-minutes."]}}